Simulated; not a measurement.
{"formula": "La3Si3Cl2", "space_group": "C2/m", "property": "orbital make-up of the electronic states", "method": {"name": "r²SCAN+rVV10, with Löwdin's projections of the states", "program": "our DFT code", "known_error": "In our tests on 61 crystals, our DFT code and VASP agreed within 0.05 eV on a centre and 1 point on a share nine times in ten, but another choice of orbitals often changes a share by 10 to 60% of itself, and typically moves a centre by 0.1 eV, or by 0.3 for an early metal's d and 0.7 for a metal's p."}, "notes": ["Our DFT code projects the states on free atoms' orbitals, made orthogonal by Löwdin's method, and our own script averages over energy, so counts and shares are approximate.", "A shell's centre is the mean energy of the middle 80% of its filled states, over all its element's atoms, and its marks are the means around their 10% and 90% points. Its count includes its share of the bonds, so a formally empty shell has one too.", "Energies are from the Fermi level, and states are counted down to −12 eV, or −17 for La 5d, Si 3p and Cl 3p. A shell may have gaps between its marks, so its centre is a mean and needn't be a level. Weight in a distant band can pull a mark far out, and the centre too.", "Densities of states are of both spins, and are converged to about 5%, except beside narrow peaks and in dips. Those at the Fermi level are averaged over about 0.1 eV, so beside a steep edge they take in its tail.", "The rest of the states lies in shells that aren't named, such as most elements' outer s, or in no orbital, as between the atoms. Most metals' empty p shells aren't projected on, so their neighbours' counts and shares take in part of that weight.", "The d shell of La is wide enough to take in part of the neighbours' states, so its weight in the filled states and at the Fermi level can be too high.", "The f shell of La is empty in the free atom, so its count is mixed in from other states, and its weight in the filled states and at the Fermi level depends much on the projection."], "structure": {"cell": {"a": 18.078, "b": 4.248, "c": 10.621, "beta": 97.96}, "sites": [["La", "4i", 0.0359, 0, 0.3305], ["La", "4i", 0.1167, 0, 0.9908], ["La", "4i", 0.1806, 0, 0.6483], ["Si", "4i", 0.4116, 0, 0.2229], ["Si", "4i", 0.4356, 0, 0.4491], ["Si", "4i", 0.4814, 0, 0.8886], ["Cl", "4i", 0.2032, 0, 0.3724], ["Cl", "4i", 0.2735, 0, 0.892]], "relaxed_in": "r²SCAN+rVV10", "starting_structure": "a calculated one from the Materials Project"}, "values": {"filled_shells": {"La 5d": {"electrons_per_atom": 2.0, "centre_eV": -3.01, "lower_mark_eV": -7.6, "upper_mark_eV": -0.5}, "La 4f": {"electrons_per_atom": 0.2, "centre_eV": -2.45, "lower_mark_eV": -6.1, "upper_mark_eV": -0.2}, "Si 3p": {"electrons_per_atom": 2.8, "centre_eV": -2.89, "lower_mark_eV": -6.8, "upper_mark_eV": -1.3}, "Cl 3p": {"electrons_per_atom": 5.3, "centre_eV": -5.79, "lower_mark_eV": -6.5, "upper_mark_eV": -4.7}}, "states_at_the_fermi_level_per_eV_per_atom": 0.29, "mean_states_per_eV_per_atom_in_ranges_from_the_fermi_level": {"−1.5 to 0 eV": 0.26, "−0.3 to 0 eV": 0.29, "0 to 0.3 eV": 0.27, "0 to 1.5 eV": 0.64}, "shares_at_the_fermi_level_percent": {"La 5d": 60, "Si 3p": 19, "La 4f": 11, "Cl 3p": 2, "the rest": 8}, "states_at_the_fermi_level_per_eV_per_atom_of_its_element": {"La 5d": 0.46, "La 4f": 0.084, "Si 3p": 0.15, "Cl 3p": 0.021}}, "ground_state": {"method": "r²SCAN+rVV10", "program": "our DFT code", "energy_above_hull_meV_per_atom": 0, "magnetic_order": "none"}, "notes_on_the_results": {"notes": ["Within 1.5 eV of the Fermi level the density of states, per eV and atom and averaged over about 0.1 eV, is highest (1.94) at the upper end of that range. Within 1.5 eV of the Fermi level it is lowest (0.12) at −0.40 eV."]}, "run_times": {"this_property": ["Our DFT code, r²SCAN+rVV10 single point with density of states (16 atoms, 324 k-points, 1,792-point k-mesh for the density of states): 1.8 min on 16 vCPUs (AMD EPYC)."]}}